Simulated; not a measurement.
{"formula": "Sr2AgIn4Al3", "space_group": "P-4m2", "property": "relaxed structure and formation energy", "method": {"name": "r²SCAN", "program": "dft", "known_error": "On alloys and other crystals with few anions or none in our tests, it missed measured formation enthalpies by 0.05 eV per atom and volumes by 1.5% on average. Its competing phases and elements may have used any of our builds. Put on one zero, their energies agreed within 0.13 meV per atom in nine of ten, but about one magnetic run in fifty ended in another state."}, "notes": ["A learned potential took the relaxation's first steps, and DFT finished it. No distortion of lower symmetry was looked for, except any that an order of spins or orbitals brings, so the crystal may be unstable against one.", "The hull is built from a list of measured and predicted phases of these elements, in the same method. Most of those were relaxed by a learned potential and then loosely by DFT, which in a few left the potential's cell as it was.", "In our tests the cohesive energies of 22 transition metals missed by 0.4 eV per atom on average, and a compound carries its elements' errors in proportion.", "The states at the Fermi level are averaged over about 0.1 eV.", "A label such as In1 counts that element's sites, in the structure's order.", "The formation energy is relative to fcc Sr (ferromagnetic in r²SCAN, unlike the real metal; the moments lower that metal by about 8 meV per Sr atom), fcc Ag, tetragonal In and fcc Al.", "Our list of phases has no other structure of this formula, so none was compared."], "structure": {"cell": {"a": 4.619, "c": 11.811}, "sites": [["Sr", "2g", 0, 0.5, 0.2457], ["Ag", "1a", 0, 0, 0], ["In", "1c", 0.5, 0.5, 0.5], ["In", "1d", 0, 0, 0.5], ["In", "2g", 0, 0.5, 0.8669], ["Al", "1b", 0.5, 0.5, 0], ["Al", "2g", 0, 0.5, 0.6394]], "relaxed_in": "r²SCAN", "before_relaxation": {"source": "a calculated one from the Alexandria database", "space_group": "P-4m2", "cell": {"a": 4.646, "c": 11.885}, "sites": [["Sr", "2g", 0, 0.5, 0.2481], ["Ag", "1a", 0, 0, 0], ["In", "1c", 0.5, 0.5, 0.5], ["In", "1d", 0, 0, 0.5], ["In", "2g", 0, 0.5, 0.8655], ["Al", "1b", 0.5, 0.5, 0], ["Al", "2g", 0, 0.5, 0.6389]]}}, "values": {"formation_energy_eV_per_atom": -0.329, "energy_above_hull_meV_per_atom": 53, "cohesive_energy_eV_per_atom": 3.01, "band_gap_eV": 0.0, "states_at_fermi_level_per_eV_per_atom": 0.28, "unenhanced_sommerfeld_coefficient_mJ_per_K2_per_mol_of_atoms": 0.66, "density_g_per_cm3": 5.43, "volume_Å3_per_atom": 25.2, "magnetic_order": "none", "dimensions_of_bonding": 3, "is_polar": false, "nearest_neighbours_Å": {"In–Al": 2.69, "Ag–In": 2.79, "Sr–In": 3.53}, "neighbours": {"Sr": "8 In (4 at 3.53 and 4 at 3.79 Å), 6 Al (4 at 3.54 and 2 at 3.71 Å) and 2 Ag at 3.71 Å", "Ag": "4 In at 2.79 Å, 4 Al at 3.27 Å and 4 Sr at 3.71 Å [distorted cuboctahedron]", "In1 and In2": "4 Al at 2.84 Å, 4 In at 3.27 Å and 4 Sr at 3.79 Å [distorted cuboctahedron]", "In3": "3 Al (1 at 2.69 and 2 at 2.79 Å), 2 Ag at 2.79 Å and 4 Sr at 3.53 Å", "Al1": "4 In at 2.79 Å, 4 Ag at 3.27 Å and 4 Sr at 3.71 Å [distorted cuboctahedron]", "Al2": "5 In (1 at 2.69 and 4 at 2.84 Å) and 4 Sr at 3.54 Å"}, "lowest_mixture_of_other_formulas": [{"formula": "SrIn2", "space_group": "P6_3/mmc", "share_of_atoms": 0.375, "formation_energy_eV_per_atom": -0.621, "structure_is_from": "the Materials Project"}, {"formula": "SrAgIn3", "space_group": "I4mm", "share_of_atoms": 0.25, "formation_energy_eV_per_atom": -0.415, "structure_is_by_analogy": true}, {"formula": "Al", "share_of_atoms": 0.225}, {"formula": "SrAg2Al3", "space_group": "P6/mmm", "share_of_atoms": 0.15, "formation_energy_eV_per_atom": -0.302, "structure_is_from": "Alexandria"}], "energy_above_that_mixture_meV_per_atom": 53}, "notes_on_the_results": {"notes": ["No moments survive from a start with parallel spins."]}, "run_times": {"relaxation_and_ground_state": ["The learned potential PET-MAD, first guess at the structure, which DFT may not use (10 atoms): 11 s on 4 vCPUs (AMD EPYC).", "r²SCAN single point, 4 runs (10 atoms): from 12 s (128 k-points, light settings) to 26 s (384 k-points) on 4 vCPUs (AMD EPYC), summing to 73 s.", "r²SCAN relaxation (10 atoms, 144 k-points, 5 steps): 29 s on 4 vCPUs (AMD EPYC).", "r²SCAN single point with band energies (10 atoms, 196 k-points, bands at 101 k-points): 16 s on 16 vCPUs (AMD EPYC).", "Together these used 12 vCPU-minutes."]}}